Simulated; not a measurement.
{"formula": "Ni3Cu", "space_group": "Imm2", "property": "magnetic moments under pressure", "method": {"name": "r²SCAN, from cells of slightly less and more volume with the shape and atoms relaxed, at 0 K", "program": "dft", "known_error": "In our tests of r²SCAN on three strongly magnetic metals, the net moment's fall with pressure was within 12% of the measured one in two of them, but three times too small in YFe₂, and in 29 crystals whose d ln m/d ln V was 1 or more, another meta-GGA found no magnetic order in half, and typically differed by a factor of two in the rest."}, "notes": ["The remaining notes are on the crystal's structure and ground state.", "r²SCAN can give a metal moments that are too large, or that the real one lacks, and can choose the wrong order."], "caution": "The crystal's structure or ground state is in some doubt; see the notes after the results.", "structure": {"cell": {"a": 2.467, "b": 8.118, "c": 4.286}, "sites": [["Ni", "2a", 0, 0, 0], ["Ni", "4d", 0, 0.2528, 0.3344], ["Cu", "2b", 0, 0.5, 0.9984]], "relaxed_in": "r²SCAN", "starting_structure": "a calculated one from the Alexandria database"}, "values": {"log_moment_slope_with_log_volume": 0.96, "hydrostatic_bulk_modulus_GPa": 203}, "ground_state": {"method": "r²SCAN", "program": "dft", "energy_above_hull_meV_per_atom": 59, "magnetic_order": "ferromagnetic"}, "notes_on_the_results": {"notes": ["With 2% less and more volume (steps of 0.02 in ln V), and the shape and atoms relaxed, in the same magnetic order, the pressure changes by +4.25 and −3.85 GPa, which is a bulk modulus of 203 GPa. Each 1% of volume changes a by 0.34%, b by 0.35% and c by 0.31%.", "The integral of the spin density's size, which is 0.59 μB per atom, changes by −1.94% when squeezed and by +1.91% when stretched, so d ln m/d ln V is 0.96. The net moment changes by −0.031 and +0.030 μB per formula unit.", "The remaining notes are on the crystal's structure and ground state.", "Another structure of this formula, one from Alexandria in space group R-3m, lies 33 meV per atom below the crystal."]}, "run_times": {"this_property": ["r²SCAN relaxation in a fixed cell, 6 runs (4 atoms, 5,184 k-points, spin-polarised): from 31 s (1 step) to 72 s (4 steps) on 16 vCPUs (AMD EPYC), summing to 5.1 min."]}}